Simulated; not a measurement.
{"material": "amorphous SiO₂/largely crystalline HfO₂ with an oxide layer of Y, at 10.9×10¹⁴ cations/cm²", "family": "thinner and thicker dipole layers between amorphous silica and largely crystalline hafnia", "design": {"dopant": "Y", "codopant": null, "share": 50, "cations": 12}, "added_cations_1e14_per_cm2": {"Y": 10.88}, "method": "Learned potentials made this structure. NEP89 quenched the two films, and PET-MAD relaxed them, and then, with every mass set to 25 u, melted the middle of the stack at 5000 K, held it at 3200 K for 4.5 ps, cooled it to 1400 K in 9 ps and then to 100 K, and relaxed it. r²SCAN at 500 eV (PAW, Γ point, dipole correction) then relaxed it for up to 12 steps, towards 0.12 eV/Å. Atoms tagged 0 stayed where the potentials put them, and those tagged 2 moved as one body. The undoped stacks' and crystalline oxides' values were calculated beforehand in the DFT code, with the same PAW files. A threshold shift is the vacuum step of a blank, which is the same stack with a layer of HfO₂, less this stack's. The blank's layer has as many cations as this one. What HSE06 adds to the blank is taken from a blank with eight. No cell was tested for whether bonds still join the silica to the hafnia.", "check_against_measurements": "At this dose the method failed its check. With La, Al and Y, mean shifts from the blank were 0.37 V off, where predicting no shift gives 0.29, though the three came out in the measured order. From the stack with no layer, which wasn't the check's zero, they were 0.20 V off. The measured values were interpolated or scaled from other doses, and the other elements and quantities are unchecked at this one. Measured with Y alone, in other stacks: −0.14 V for 0.1 nm of its oxide, and −0.22 V for 0.7 nm (Zheng et al., IEEE Transactions on Electron Devices, 2022).", "limits": "There is no silicon channel, gate metal or fixed charge, and the layer was put at the interface by hand. The potentials have no explicit long-range electrostatics. PET-MAD's energies favour large dipoles more than r²SCAN's do, so it probably exaggerates differences between layers. The slab's free faces can set its gap. The melt's height is fixed by an assumed volume for each oxide, which the added thickness mostly repeats.", "note": "This is one small glass. Its step scatters from glass to glass by 0.6 to 1.2 V, depending on the layer, so only the mean of many is a prediction. A state's shares are as the DFT code divides it among the atoms, and another division would give other shares.", "zero_of_the_shifts": "The blank only adds HfO₂ to HfO₂, which should shift nothing, yet its vacuum step lies 0.41 ± 0.05 V from that of the stack with no layer, for an unknown cause. So the zero of these shifts is unsure by about that much, and those from the blank were mostly more negative than the measured ones.", "threshold_shift_of_all_cells_V": {"mean": -0.667, "standard_error": 0.079, "cells": 128, "mean_from_the_stack_with_no_layer": -0.257}, "r2SCAN": {"vacuum_step_hafnia_less_silica_eV": 0.496, "slab_gap_eV": 3.05, "highest_filled_state_shares": {"O": 0.94, "Si": 0.0, "Hf": 0.02, "Y": 0.04}, "lowest_empty_state_shares": {"O": 0.57, "Si": 0.42, "Hf": 0.0, "Y": 0.01}, "threshold_shift_V": -2.239, "largest_force_left_eV_per_angstrom": 0.059, "dopants": {"Y": {"effective_coordination_number": 5.26, "oxygen_bond_angstrom": 2.255, "share_of_its_oxygens_on_Si": 0.36, "share_of_its_oxygens_on_Hf": 0.54}}, "Si_O_Si_bridges": 41, "oxygens_on_one_Si": 13, "O_O_bonds": 0}, "structure_from_the_learned_potentials": {"cell_angstrom": [10.5, 10.5, 31.0], "elements": "O O O O Si O O Si Si Si O O Si O O O O Si Si O O O O O Si Si O Si O O O O O Si Si Si O Si Si Si Si O O O O O O Si O O O O O O O O O O Si Si Si O O Si O O Si O O O Si O O O O O Hf O O Hf O O O O Hf O O O O O O O Hf O Hf O Hf O O Hf O O Hf Hf Hf Hf O Hf Hf O O Hf O O Hf O O O O O O Hf Hf O Hf O O O O O Hf Hf Hf O O Hf O Hf O O Hf O O O O Y O O Y Y O O O Y O O Y Y O O Y O O Y O Y O Y O Y Y O O O", "tags": "101101000001100010010001011001010111111110001101100101011110111010010001211112222122122111112211122211121112211212122121211121121212222212211222111111111111111111111111111111", "positions_angstrom": [[2.351, 7.935, 10.223], [8.428, 9.501, 7.642], [1.517, 8.627, 12.755], [2.17, 5.403, 13.748], [6.46, 1.243, 6.166], [7.766, 5.307, 14.457], [7.334, 5.438, 5.883], [0.918, 10.482, 6.68], [5.293, 10.36, 8.41], [8.407, 6.592, 6.341], [3.147, 2.494, 6.249], [0.289, 0.832, 18.496], [7.284, 8.175, 11.439], [2.041, 4.934, 6.219], [6.105, 4.55, 8.132], [6.341, 0.931, 7.758], [5.077, 10.232, 9.962], [0.314, 2.493, 8.492], [7.405, 8.448, 8.338], [3.62, 6.945, 12.223], [0.814, 1.424, 7.402], [8.409, 8.034, 5.51], [5.873, 8.886, 7.949], [4.679, 5.339, 10.255], [0.693, 5.272, 7.087], [4.275, 0.337, 11.214], [5.389, 1.18, 12.042], [3.574, 0.929, 6.294], [9.287, 2.164, 8.886], [5.264, 2.772, 9.941], [3.861, 0.274, 7.77], [3.058, 1.247, 10.783], [2.281, 0.068, 5.782], [10.33, 9.251, 9.069], [2.254, 6.939, 17.947], [1.348, 4.845, 12.454], [6.271, 9.666, 16.194], [1.193, 6.817, 9.837], [8.919, 1.37, 10.243], [6.951, 6.324, 13.52], [2.722, 8.264, 11.82], [7.872, 6.982, 7.833], [10.147, 10.115, 5.731], [5.003, 0.852, 5.496], [7.502, 9.451, 12.399], [10.355, 7.826, 9.735], [0.218, 3.897, 7.751], [6.305, 2.2, 11.09], [9.382, 1.819, 11.692], [9.927, 5.966, 6.316], [1.153, 6.205, 8.314], [5.776, 7.639, 11.088], [7.592, 0.254, 5.505], [1.205, 1.056, 12.565], [3.555, 4.084, 8.259], [7.324, 1.2, 10.263], [5.679, 5.555, 12.749], [7.909, 6.913, 12.289], [1.751, 2.024, 11.383], [6.264, 4.364, 6.501], [4.955, 6.304, 11.515], [9.786, 10.41, 9.98], [1.146, 5.777, 11.056], [4.898, 4.13, 9.173], [1.062, 2.359, 9.906], [6.743, 2.852, 6.051], [3.355, 4.049, 6.634], [2.134, 3.501, 11.932], [0.94, 9.397, 7.884], [4.732, 4.597, 5.945], [8.635, 9.6, 6.033], [7.782, 8.525, 9.903], [4.546, 9.541, 23.689], [8.834, 2.366, 19.949], [8.783, 5.88, 19.498], [5.752, 8.01, 21.402], [9.832, 0.564, 20.21], [7.315, 0.795, 25.449], [2.017, 9.54, 23.483], [0.775, 2.542, 25.071], [7.314, 7.797, 25.46], [0.808, 1.02, 21.455], [7.314, 4.29, 25.455], [4.871, 4.296, 25.497], [7.42, 9.39, 17.785], [4.871, 7.79, 25.5], [4.55, 2.544, 23.684], [8.442, 7.81, 21.649], [3.776, 8.717, 14.934], [8.11, 4.222, 21.818], [3.164, 4.311, 21.897], [6.733, 3.021, 15.72], [6.02, 2.542, 25.078], [9.793, 9.541, 23.692], [4.547, 1.308, 19.891], [4.411, 1.463, 17.801], [7.303, 2.429, 21.337], [4.872, 0.794, 25.5], [7.266, 6.05, 23.5], [6.018, 9.541, 25.081], [2.865, 2.412, 19.7], [5.733, 9.286, 18.894], [8.397, 2.107, 16.237], [0.769, 6.042, 25.074], [2.153, 9.75, 21.305], [9.704, 7.718, 19.746], [0.104, 9.89, 14.871], [3.431, 7.792, 23.969], [6.014, 6.043, 25.081], [8.326, 3.717, 17.642], [8.369, 9.588, 19.752], [8.678, 7.794, 23.982], [2.744, 6.255, 19.391], [7.264, 9.543, 23.496], [9.654, 4.09, 19.174], [4.548, 6.044, 23.681], [10.127, 4.296, 25.502], [0.589, 3.89, 17.848], [2.068, 7.795, 25.447], [8.483, 0.688, 21.891], [9.794, 6.045, 23.688], [1.992, 5.926, 21.267], [7.092, 9.455, 21.417], [8.835, 8.062, 17.678], [3.434, 4.293, 23.966], [6.168, 7.46, 14.355], [5.765, 2.918, 20.223], [2.021, 2.544, 23.483], [3.028, 7.805, 21.627], [2.068, 4.289, 25.44], [4.54, 7.784, 19.743], [3.436, 0.792, 23.966], [8.682, 4.294, 23.98], [10.128, 0.793, 25.5], [9.797, 2.546, 23.688], [0.773, 9.54, 25.073], [8.6, 0.367, 17.219], [8.685, 0.793, 23.978], [2.068, 0.79, 25.437], [0.323, 6.762, 21.024], [1.952, 2.711, 21.413], [2.018, 6.048, 23.487], [10.125, 7.79, 25.504], [7.27, 2.548, 23.494], [5.787, 6.361, 19.341], [8.622, 3.349, 13.347], [3.806, 9.544, 12.081], [4.318, 0.79, 14.758], [4.165, 9.83, 17.002], [1.932, 2.025, 17.747], [8.231, 1.225, 14.295], [3.388, 9.892, 19.755], [7.013, 3.326, 11.902], [3.81, 6.528, 14.836], [2.144, 6.175, 16.52], [2.114, 0.016, 16.596], [6.918, 5.065, 16.563], [2.255, 10.27, 14.299], [0.854, 7.734, 18.238], [0.41, 9.29, 20.412], [4.574, 2.663, 15.812], [9.808, 3.072, 15.328], [4.907, 4.993, 15.932], [5.766, 9.736, 14.122], [3.592, 7.88, 17.794], [0.135, 9.62, 17.001], [2.438, 2.996, 15.865], [9.55, 0.009, 13.137], [6.026, 0.613, 21.153], [7.096, 6.062, 21.119], [0.97, 4.462, 15.578], [3.34, 0.931, 21.837], [0.725, 4.125, 20.728], [10.417, 4.506, 13.07]]}, "structure_after_r2SCAN": {"cell_angstrom": [10.5, 10.5, 31.0], "elements": "O O O O Si O O Si Si Si O O Si O O O O Si Si O O O O O Si Si O Si O O O O O Si Si Si O Si Si Si Si O O O O O O Si O O O O O O O O O O Si Si Si O O Si O O Si O O O Si O O O O O Hf O O Hf O O O O Hf O O O O O O O Hf O Hf O Hf O O Hf O O Hf Hf Hf Hf O Hf Hf O O Hf O O Hf O O O O O O Hf Hf O Hf O O O O O Hf Hf Hf O O Hf O Hf O O Hf O O O O Y O O Y Y O O O Y O O Y Y O O Y O O Y O Y O Y O Y Y O O O", "tags": "101101000001100010010001011001010111111110001101100101011110111010010001211112222122122111112211122211121112211212122121211121121212222212211222111111111111111111111111111111", "positions_angstrom": [[2.43, 7.899, 10.126], [8.428, 9.501, 7.642], [1.474, 8.614, 12.563], [2.189, 5.39, 13.62], [6.46, 1.243, 6.166], [7.747, 5.286, 14.451], [7.334, 5.438, 5.883], [0.918, 10.482, 6.68], [5.293, 10.36, 8.41], [8.407, 6.592, 6.341], [3.147, 2.494, 6.249], [0.208, 0.833, 18.157], [7.294, 8.11, 11.404], [2.041, 4.934, 6.219], [6.105, 4.55, 8.132], [6.341, 0.931, 7.758], [5.097, 10.208, 9.953], [0.314, 2.493, 8.492], [7.405, 8.448, 8.338], [3.639, 6.949, 12.17], [0.814, 1.424, 7.402], [8.409, 8.034, 5.51], [5.873, 8.886, 7.949], [4.654, 5.318, 10.244], [0.693, 5.272, 7.087], [4.27, 0.336, 11.171], [5.377, 1.192, 11.986], [3.574, 0.929, 6.294], [9.287, 2.164, 8.886], [5.255, 2.738, 9.875], [3.861, 0.274, 7.77], [3.053, 1.21, 10.691], [2.281, 0.068, 5.782], [10.373, 9.252, 9.104], [2.249, 6.829, 17.652], [1.384, 4.801, 12.358], [6.168, 9.626, 15.986], [1.233, 6.814, 9.817], [8.906, 1.37, 10.226], [6.943, 6.287, 13.499], [2.744, 8.249, 11.733], [7.872, 6.982, 7.833], [10.147, 10.115, 5.731], [5.003, 0.852, 5.496], [7.472, 9.406, 12.331], [10.401, 7.831, 9.77], [0.218, 3.897, 7.751], [6.299, 2.194, 11.032], [9.365, 1.859, 11.65], [9.927, 5.966, 6.316], [1.153, 6.205, 8.314], [5.794, 7.588, 11.011], [7.592, 0.254, 5.505], [1.186, 1.049, 12.461], [3.555, 4.084, 8.259], [7.317, 1.168, 10.236], [5.678, 5.512, 12.71], [7.908, 6.846, 12.244], [1.777, 2.015, 11.325], [6.264, 4.364, 6.501], [4.962, 6.281, 11.492], [9.79, 10.416, 9.977], [1.182, 5.736, 10.985], [4.898, 4.13, 9.173], [1.078, 2.382, 9.877], [6.743, 2.852, 6.051], [3.355, 4.049, 6.634], [2.218, 3.478, 11.857], [0.94, 9.397, 7.884], [4.732, 4.597, 5.945], [8.635, 9.6, 6.033], [7.82, 8.497, 9.887], [4.54, 9.422, 23.287], [8.834, 2.247, 19.628], [8.749, 5.801, 19.157], [5.752, 7.785, 21.04], [9.808, 0.451, 19.879], [7.309, 0.676, 25.047], [2.011, 9.42, 23.081], [0.769, 2.423, 24.67], [7.309, 7.678, 25.059], [0.807, 0.892, 21.09], [7.309, 4.171, 25.053], [4.866, 4.176, 25.096], [7.389, 9.239, 17.477], [4.865, 7.67, 25.098], [4.544, 2.425, 23.282], [8.428, 7.707, 21.266], [3.711, 8.695, 14.729], [8.144, 4.102, 21.409], [3.162, 4.187, 21.503], [6.659, 2.971, 15.637], [6.014, 2.423, 24.676], [9.787, 9.422, 23.29], [4.525, 1.275, 19.554], [4.39, 1.413, 17.491], [7.292, 2.304, 20.967], [4.867, 0.675, 25.098], [7.26, 5.931, 23.098], [6.012, 9.422, 24.679], [2.845, 2.367, 19.347], [5.763, 9.132, 18.681], [8.318, 2.05, 16.108], [0.764, 5.923, 24.672], [2.16, 9.642, 20.884], [9.681, 7.616, 19.411], [0.034, 9.833, 14.684], [3.426, 7.673, 23.567], [6.008, 5.924, 24.679], [8.283, 3.639, 17.473], [8.362, 9.463, 19.399], [8.673, 7.674, 23.58], [2.773, 6.12, 19.057], [7.259, 9.424, 23.094], [9.646, 4.014, 18.948], [4.543, 5.925, 23.279], [10.121, 4.177, 25.1], [0.558, 3.864, 17.604], [2.062, 7.676, 25.045], [8.447, 0.549, 21.503], [9.789, 5.926, 23.286], [1.981, 5.811, 20.923], [7.024, 9.321, 21.009], [8.811, 7.924, 17.332], [3.429, 4.174, 23.564], [6.14, 7.454, 14.249], [5.769, 2.856, 19.857], [2.016, 2.425, 23.081], [3.039, 7.7, 21.22], [2.062, 4.17, 25.038], [4.563, 7.597, 19.38], [3.431, 0.673, 23.564], [8.677, 4.175, 23.579], [10.122, 0.674, 25.099], [9.792, 2.427, 23.286], [0.767, 9.42, 24.671], [8.528, 0.243, 16.962], [8.679, 0.674, 23.576], [2.062, 0.671, 25.035], [0.326, 6.664, 20.657], [1.917, 2.603, 21.051], [2.013, 5.929, 23.085], [10.12, 7.671, 25.103], [7.264, 2.429, 23.092], [5.85, 6.215, 18.833], [8.587, 3.365, 13.282], [3.81, 9.53, 12.012], [4.235, 0.752, 14.518], [4.087, 9.782, 16.795], [1.882, 1.979, 17.435], [8.109, 1.227, 14.14], [3.363, 9.805, 19.313], [6.996, 3.351, 11.802], [3.789, 6.502, 14.74], [2.109, 6.052, 16.255], [2.053, -0.047, 16.368], [6.795, 5.033, 16.643], [2.196, 10.25, 14.128], [0.861, 7.626, 17.924], [0.421, 9.2, 19.974], [4.524, 2.654, 15.508], [9.75, 2.973, 15.179], [4.872, 4.95, 15.781], [5.681, 9.698, 13.94], [3.608, 7.735, 17.439], [0.092, 9.541, 16.778], [2.366, 2.928, 15.561], [9.444, 0.011, 13.043], [6.007, 0.517, 20.783], [7.11, 5.924, 20.747], [0.892, 4.409, 15.348], [3.338, 0.824, 21.429], [0.689, 4.04, 20.454], [10.454, 4.429, 12.965]]}, "run_times": ["melt and quench of 2 cells with the learned potential PET-MAD, 64 runs (174 atoms): 2,222 to 5,512 s each on 4 vCPUs (AMD EPYC, Intel Xeon).", "r²SCAN relaxation, 128 runs (174 atoms): 111 to 937 s each on 16 vCPUs (AMD EPYC, Intel Xeon).", "HSE06 single point, 4 runs (174 atoms): 446 to 554 s each on 16 vCPUs (AMD EPYC)."]}